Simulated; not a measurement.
{"formula": "NaFe2O3", "space_group": "P2_1/m", "property": "effective masses", "method": {"name": "r²SCAN+U without spin–orbit coupling or phonons, as the bare bands' conductivity masses, averaged over each edge's carriers at 300 K", "program": "The DFT code and BoltzTraP2 26.3.1"}, "notes": ["A carrier's mass is the harmonic mean over directions.", "The distance to the next band is the least at one k-point, among the states within 0.1 eV of the edge.", "A density-of-states mass is that of one band with both spins which would hold as many carriers.", "The moments are held in their order, which a real crystal may have lost at 300 K. Another order, even of nearly the same energy, can halve or double a heavy mass.", "Values are capped at 50 mₑ. A heavier mass is only rough, and the interpolation's noise can make it far too light.", "These masses can depend strongly on the U, and with the same U two codes differed by a quarter in one of our tests. Real carriers in such a crystal may hop as small polarons, which are left out.", "Coordinates of k are in the reciprocal axes of the conventional cell.", "The remaining notes are on the crystal's structure and ground state.", "In our tests on oxides, the gap in r²SCAN with a U missed measured ones by 0.5 eV on average, and was about as often too wide as too narrow.", "r²SCAN+U can choose the wrong magnetic order, or give one to a crystal that really has none.", "With a U, an order of the d orbitals can distort a crystal far more than it really does."], "caution": "Some of these results are doubtful; see the notes after them.", "values": {"electron_mass_mₑ": 4.6, "electron_masses_by_direction_mₑ": {"along b": 1.8, "at 5° from the normal to the ab plane": 13, "at 5° from a": "over 50"}, "electron_density_of_states_mass_mₑ": 4.1, "effective_density_of_conduction_states_at_300_K_per_cm3": 2.1e+20, "conduction_bottom_at": "zone-boundary point k = (0.5, 0, 0)", "distance_to_the_next_conduction_band_of_its_spin_eV": 0.0, "distance_to_the_conduction_bottom_of_the_other_spin_eV": 1.76, "hole_mass_mₑ": 7.0, "hole_masses_by_direction_mₑ": {"along b": 3.9, "along a": 6.3, "along c": "over 50"}, "hole_density_of_states_mass_mₑ": 5.3, "effective_density_of_valence_states_at_300_K_per_cm3": 3e+20, "valence_top_at": "zone-boundary point k = (0.5, 0, 0)", "distance_to_the_next_valence_band_of_its_spin_eV": 0.25, "distance_to_the_valence_top_of_the_other_spin_eV": 0.98}, "structure": {"cell": {"a": 5.401, "b": 3.051, "c": 7.703, "beta": 90.55}, "sites": [["Na", "2e", 0.2448, 0.25, 0.0037], ["Fe", "2e", 0.591, 0.25, 0.3296], ["Fe", "2e", 0.912, 0.25, 0.6657], ["O", "2e", 0.275, 0.25, 0.4964], ["O", "2e", 0.5671, 0.25, 0.7981], ["O", "2e", 0.9082, 0.25, 0.2096]], "relaxed_in": "r²SCAN+U (U = 2.5 eV on Fe)", "starting_structure": "a calculated one from the Materials Project"}, "ground_state": {"method": "r²SCAN+U", "program": "dft", "energy_above_hull_meV_per_atom": 15, "magnetic_order": "ferrimagnetic"}, "notes_on_the_results": {"notes": ["Electrons, whose edge lies at the zone-boundary point k = (0.5, 0, 0): 1.79 mₑ along b, 13.2 at 5° from the normal to the ab plane and 60 at 5° from a, with a harmonic mean of 4.62. Their density-of-states mass, that of one band with both spins which would hold as many carriers as all their valleys do, is 4.12 mₑ. At the edge's own wavevector, the next band of its spin lies 0.15 eV higher. Among the states within 0.1 eV of the edge, that vertical distance falls to zero. The other spin's edge lies about 1.76 eV higher.", "Holes, whose edge lies at the zone-boundary point k = (0.5, 0, 0): 3.89 mₑ along b, 6.28 along a and 92 along c, with a harmonic mean of 7.02. Their density-of-states mass, that of one band with both spins which would hold as many carriers as all their valleys do, is 5.27 mₑ. At the edge's own wavevector, the next band of its spin lies 0.27 eV lower. Among the states within 0.1 eV of the edge, that vertical distance falls to about 0.25 eV. The other spin's edge lies about 0.98 eV lower.", "The remaining notes are on the crystal's structure and ground state.", "The crystal's relaxation began in space group P-3m1 with 6 atoms in the primitive cell, and didn't keep that symmetry.", "The lowest calculated mixture of competing phases rests on the fitted energy of Fe, with which that metal's compounds are usually off by 0.1 eV for each of its atoms, and seldom by over 0.3. Alloys and other metal-rich compounds of Fe are left out in r²SCAN+U, and one of them might lower the mixture.", "Against the structure on which the magnetic orders were first compared, the lowest one's relaxation strains the crystal by up to 2.0% and shifts atoms by up to 0.21 Å."], "on_the_method": {"known_error": "We have no test on magnets or on bands as narrow as its electrons' and holes', whose masses depend strongly on the functional and the U, and whose real carriers often hop as small polarons."}}, "run_times": {"this_property": ["r²SCAN+U single point with band energies, 6 runs (12 atoms, 288 k-points, spin-polarised): from 15 s (bands at 1 k-point) to 24 s (bands at 320 k-points) on 16 vCPUs (AMD EPYC), summing to 2.0 min.", "BoltzTraP2, band interpolation and Boltzmann transport (12 atoms, 5 bands, 631 irreducible k-points): 13 s on 4 vCPUs (Intel Xeon).", "Together these used 33 vCPU-minutes."]}}